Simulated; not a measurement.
{"formula": "SrNiZn2", "space_group": "Cmcm", "property": "electric field gradients and quadrupole couplings", "method": {"name": "r²SCAN", "program": "our DFT code", "known_error": "In our tests on 74 crystals, 83 quadrupole couplings of various elements lay typically 10% from the measured ones, and within 25% four times in five, though small ones can be far off."}, "notes": ["The gradients are for atoms at rest. Vzz is the tensor's principal value of largest size. A coupling is the size of eQVzz/h, for the isotope's tabulated quadrupole moment Q (Stone, IAEA, INDC(NDS)-0833, 2021).", "The gradient at Ni is less sure than the known error says. In our repeats of gradients over 0.3 × 10²¹ V/m² that passed our other checks, our DFT code's and VASP's sizes differed by over a quarter at 17 of 48 sites of Ni and 12 of 44 of Ir, against 4% of all others."], "caution": "Some of these results are doubtful; see the notes after them.", "structure": {"cell": {"a": 4.02, "b": 10.918, "c": 7.295}, "sites": [["Sr", "4c", 0, 0.0451, 0.25], ["Ni", "4c", 0, 0.7702, 0.25], ["Zn", "8f", 0, 0.314, 0.0659]], "relaxed_in": "r²SCAN", "starting_structure": "a calculated one from the Open Quantum Materials Database"}, "values": {"sites": {"Sr": {"Vzz_1e21_V_per_m2": -6.34, "asymmetry": 1.0, "isotope": "87Sr", "quadrupole_coupling_size_MHz": 46.8, "highest_NQR_line_MHz": 7.13}, "Ni": {"Vzz_1e21_V_per_m2": 2.6, "asymmetry": 0.09, "isotope": "61Ni", "quadrupole_coupling_size_MHz": 10.2, "highest_NQR_line_MHz": 5.1}, "Zn": {"Vzz_1e21_V_per_m2": 5.73, "asymmetry": 0.37, "Vzz_axis": "at 76° to its shortest bond (to Ni)", "isotope": "67Zn", "quadrupole_coupling_size_MHz": 16.9, "highest_NQR_line_MHz": 4.95}}}, "ground_state": {"method": "r²SCAN", "program": "our DFT code", "energy_above_hull_meV_per_atom": 18, "magnetic_order": "none"}, "notes_on_the_results": {"notes": ["At Sr and Ni, a coarser mesh of k-points may change the gradient by up to a quarter, or by 0.04 × 10²¹ V/m² where it is small.", "Where the asymmetry is near 1, Vzz's sign and axis say little."]}, "run_times": {"this_property": ["Our DFT code, r²SCAN single point with electric field gradients, 2 runs (8 atoms): 16 s (1,344 k-points) and 24 s (2,700 k-points) on 16 vCPUs (AMD EPYC)."]}}